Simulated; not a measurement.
{"formula": "SrCoF6", "space_group": "R-3", "property": "refractive index and optical absorption", "method": {"name": "r²SCAN+U by independent particles, moved to HSE06's gap, without excitons, local fields, phonons or spin–orbit coupling", "program": "dft", "known_error": "We have no test on magnets, and in our tests on 54 other crystals with direct gaps over 1.2 eV, it missed the refractive index measured below the gap by 3% on average."}, "notes": ["In a magnet one shift for all transitions is crude, and those within an ion's own shell, which colour many such crystals, are missing.", "The onsets share the error of HSE06's gap. In our tests on 44 magnetic insulators of 3d metals, HSE06 missed the measured gap, mostly an edge of absorption, by 0.7 eV on average, and was usually too wide.", "Coordinates of k are in the reciprocal axes of the conventional cell.", "The remaining notes are on the crystal's structure and ground state.", "In our tests on five chlorides and bromides, the gap in r²SCAN with a U was up to 1.5 eV too narrow. We have tested no fluoride, whose gap may be several eV too narrow.", "r²SCAN+U can choose the wrong magnetic order, or give one to a crystal that really has none."], "caution": "The crystal's structure or ground state is in some doubt; see the notes after the results.", "values": {"refractive_index_at_long_wavelengths": 1.64, "electronic_permittivity": 2.7, "refractive_index_at_589_nm": 1.68, "birefringence_at_long_wavelengths": 0.001, "birefringence_at_589_nm": 0.001, "abbe_number": 24, "onset_of_direct_absorption_at_1_per_μm_eV": 3.9, "onset_above_band_gap_eV": 0.19, "onset_of_direct_absorption_at_10_per_μm_eV": 4.82, "direct_absorption_at_589_nm_per_μm": 0, "efficiency_of_an_ideal_solar_cell_0.5_μm_thick_by_direct_absorption_percent": 0.1}, "structure": {"cell": {"a": 5.166, "c": 14.229}, "sites": [["Sr", "3a", 0, 0, 0], ["Co", "3b", 0, 0, 0.5], ["F", "18f", -0.0524, 0.2522, 0.5722]], "relaxed_in": "r²SCAN+U (U = 2.3 eV on Co)", "starting_structure": "a guess, made by putting other elements into a structure that a learned potential had relaxed, and scaling its cell"}, "ground_state": {"method": "r²SCAN+U", "program": "dft", "energy_above_hull_meV_per_atom": 38, "magnetic_order": "ferromagnetic", "kind_of_order_is_decided_in_this_method": false}, "notes_on_the_results": {"notes": ["Every transition is moved up by 1.61 eV, which makes the least direct gap 3.86 eV, as in HSE06. The band gap in HSE06 is 3.72 eV, and without phonons nothing is absorbed between the two.", "The transition across r²SCAN+U's least direct gap, at the zone-boundary point k = (0.5, 0, 0.5), is forbidden or nearly so: its Kane energy 2|p|²/m is under 0.01 eV. No transition at that point up to 3.0 eV higher has a mean Kane energy of 1 eV.", "The polarisations' onsets lie close together: their spread, from where one reaches 1 per μm to where all do, is 0.02 eV.", "Up to 11 eV, the mean ε₂, smoothed by 0.1 eV, has peaks of 0.19 at 4.0 eV, 2.6 at 6.1 eV, 5.9 at 7.4 eV and 4.6 at 8.1 eV.", "The remaining notes are on the crystal's structure and ground state.", "The crystal's relaxation moved far from the starting structure.", "The crystal lies 38 meV per atom above another structure of this formula, one built by analogy with a form of SrNiF₆, in space group R-3m.", "The magnetic order is undecided, since the lowest states are too close to rank with confidence.", "The gap depends on the order: in r²SCAN+U and on the same k-points, another state, with opposed spins and no net moment, has a gap that is 0.15 eV wider."]}, "run_times": {"this_property": ["HSE06 single point (8 atoms, 4×4×4 k-mesh, spin-polarised): 12 s on 16 vCPUs (AMD EPYC).", "r²SCAN+U single point with independent-particle optics (8 atoms, 8×8×8 k-mesh, 70 bands, k·p interpolation between the k-points, spin-polarised): 23 s on 16 vCPUs (AMD EPYC).", "r²SCAN+U single point with independent-particle optics (8 atoms, 8×8×8 k-mesh, 1 k-point for the optics, 23 empty bands, spin-polarised): 22 s on 16 vCPUs (AMD EPYC).", "Together these used 15 vCPU-minutes."]}}